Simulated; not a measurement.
{"formula": "Mg5ZnO6", "space_group": "C2/m", "property": "band gap", "method": {"name": "HSE06, without phonons or spin–orbit coupling, but for the values that name the coupling", "program": "dft"}, "notes": ["Coordinates of k are in the reciprocal axes of the conventional cell."], "structure": {"cell": {"a": 5.164, "b": 8.94, "c": 5.163, "beta": 109.51}, "sites": [["Mg", "2a", 0, 0, 0], ["Mg", "4g", 0, 0.3346, 0], ["Mg", "4h", 0, 0.1669, 0.5], ["Zn", "2d", 0, 0.5, 0.5], ["O", "4i", 0.2467, 0, 0.7535], ["O", "8j", 0.2472, 0.1687, 0.2479]], "relaxed_in": "r²SCAN", "starting_structure": "a calculated one from the Alexandria database"}, "values": {"band_gap_eV": 5.5, "gap_type": "indirect", "valence_top_at": "zone-boundary point k = (0, 1, 0)", "conduction_bottom_at": "Γ", "least_direct_gap_eV": 5.89, "least_direct_gap_at": "Γ", "band_gap_with_spin_orbit_eV": 5.5}, "ground_state": {"method": "r²SCAN", "program": "dft", "energy_above_hull_meV_per_atom": 15, "band_gap_eV": 4.46, "magnetic_order": "none"}, "notes_on_the_results": {"notes": ["Spin–orbit coupling doesn't change the gap in r²SCAN on this structure, and so is taken not to change HSE06's."], "on_the_method": {"known_error": "In our tests on crystals other than halides to which it gave 4 to 6 eV, HSE06 missed 14 measured band gaps by 0.4 eV on average, nearly always too narrow, and 28 edges of absorption by as much, either way."}}, "run_times": {"this_property": ["HSE06 single point with band energies (12 atoms, 60 k-points, bands at 2 k-points): 26 s on 16 vCPUs (Intel Xeon).", "r²SCAN+SOC single point with band energies (12 atoms, 84 k-points, with a search for the band edges): 55 s on 16 vCPUs (Intel Xeon).", "Together these used 22 vCPU-minutes.", "Of these, the runs added for a study of the band edges with spin–orbit coupling used 15 vCPU-minutes."]}}